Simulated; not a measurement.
{"formula": "Rh2IrPt6", "space_group": "P-1", "property": "orbital make-up of the electronic states", "method": {"name": "r²SCAN, with Löwdin's projections of the states", "program": "our DFT code", "known_error": "In our tests on 61 crystals, our DFT code and VASP agreed within 0.05 eV on a centre and 1 point on a share nine times in ten, but another choice of orbitals often changes a share by 10 to 60% of itself, and typically moves a centre by 0.1 eV, or by 0.3 for an early metal's d and 0.7 for a metal's p."}, "notes": ["Our DFT code projects the states on free atoms' orbitals, made orthogonal by Löwdin's method, and our own script averages over energy, so counts and shares are approximate.", "A shell's centre is the mean energy of the middle 80% of its filled states, over all its element's atoms, and its marks are the means around their 10% and 90% points. Its count includes its share of the bonds, so a formally empty shell has one too.", "Energies are from the Fermi level, and states are counted down to −12 eV. A shell may have gaps between its marks, so its centre is a mean and needn't be a level. Weight in a distant band can pull a mark far out, and the centre too.", "Densities of states are of both spins, and are converged to about 5%, except beside narrow peaks and in dips. Those at the Fermi level are averaged over about 0.1 eV, so beside a steep edge they take in its tail.", "The rest of the states lies in shells that aren't named, such as most elements' outer s, or in no orbital, as between the atoms. Most metals' empty p shells aren't projected on, so their neighbours' counts and shares take in part of that weight.", "These states are calculated without spin–orbit coupling, which would split Ir 5d and Pt 5d.", "The remaining notes are on the crystal's structure and ground state.", "The magnetic orders were compared without spin–orbit coupling, which is strong on Rh, and can change which is lowest.", "r²SCAN can give a metal moments that are too large, or that the real one lacks, and can choose the wrong order."], "structure": {"cell": {"a": 4.787, "b": 4.783, "c": 6.172, "alpha": 75.05, "beta": 82.6, "gamma": 80.37}, "sites": [["Rh", "2i", 0.3323, 0.6668, 0.3335], ["Ir", "1a", 0, 0, 0], ["Pt", "2i", 0.1106, 0.5545, 0.7776], ["Pt", "2i", 0.221, 0.1133, 0.5588], ["Pt", "2i", 0.4454, 0.2187, 0.1109]], "relaxed_in": "r²SCAN", "starting_structure": "a calculated one from the Alexandria database"}, "values": {"filled_shells": {"Rh 4d": {"electrons_per_atom": 8.2, "centre_eV": -2.81, "lower_mark_eV": -5.8, "upper_mark_eV": -0.5}, "Ir 5d": {"electrons_per_atom": 7.8, "centre_eV": -3.34, "lower_mark_eV": -6.4, "upper_mark_eV": -0.5}, "Pt 5d": {"electrons_per_atom": 8.9, "centre_eV": -3.71, "lower_mark_eV": -6.3, "upper_mark_eV": -0.9}}, "states_at_the_fermi_level_per_eV_per_atom": 1.38, "mean_states_per_eV_per_atom_in_ranges_from_the_fermi_level": {"−1.5 to 0 eV": 1.19, "−0.3 to 0 eV": 1.4, "0 to 0.3 eV": 1.29, "0 to 1.5 eV": 0.75}, "shares_at_the_fermi_level_percent": {"Pt 5d": 51, "Rh 4d": 29, "Ir 5d": 16, "the rest": 4}, "states_at_the_fermi_level_per_eV_per_atom_of_its_element": {"Rh 4d": 1.78, "Ir 5d": 1.97, "Pt 5d": 1.06}}, "ground_state": {"method": "r²SCAN", "program": "our DFT code", "energy_above_hull_meV_per_atom": 34, "magnetic_order": "ferromagnetic"}, "notes_on_the_results": {"notes": ["Within 1.5 eV of the Fermi level the density of states, per eV and atom and averaged over about 0.1 eV, is highest (1.41) at −0.10 eV. Within 1.5 eV of the Fermi level it is lowest (0.26) at +1.45 eV."]}, "run_times": {"this_property": ["Our DFT code, r²SCAN single point with density of states (9 atoms, 384 k-points, 2,156-point k-mesh for the density of states, spin-polarised): 99 s on 16 vCPUs (AMD EPYC)."]}}